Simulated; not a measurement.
{"formula": "Cu15ZnAl4", "space_group": "P4/mmm", "property": "electric field gradients and quadrupole couplings", "method": {"name": "r²SCAN", "program": "dft", "known_error": "In our tests on 74 crystals, 83 quadrupole couplings of various elements lay typically 10% from the measured ones, and within 25% four times in five, though small ones can be far off."}, "notes": ["The gradients are for atoms at rest. Vzz is the tensor's principal value of largest size. A coupling is the size of eQVzz/h, for the isotope's tabulated quadrupole moment Q (Stone, IAEA, INDC(NDS)-0833, 2021). A site's number counts its element's sites in the structure's order."], "caution": "Some of these results are doubtful; see the notes after them.", "values": {"sites": {"Cu1": {"Vzz_1e21_V_per_m2": -1.59, "asymmetry": 0.0, "Vzz_axis": "along c", "isotope": "63Cu", "quadrupole_coupling_size_MHz": 8.44, "highest_NQR_line_MHz": 4.22}, "Cu2": {"Vzz_1e21_V_per_m2": -2.5, "asymmetry": 0.0, "Vzz_axis": "at right angles to c", "isotope": "63Cu", "quadrupole_coupling_size_MHz": 13.3, "highest_NQR_line_MHz": 6.66}, "Cu3": {"Vzz_1e21_V_per_m2": -2.41, "asymmetry": 0.0, "Vzz_axis": "along c", "isotope": "63Cu", "quadrupole_coupling_size_MHz": 12.8, "highest_NQR_line_MHz": 6.41}, "Cu4": {"Vzz_1e21_V_per_m2": -2.36, "asymmetry": 0.0, "Vzz_axis": "along c", "isotope": "63Cu", "quadrupole_coupling_size_MHz": 12.6, "highest_NQR_line_MHz": 6.29}, "Cu5": {"Vzz_1e21_V_per_m2": -2.37, "asymmetry": 0.09, "Vzz_axis": "at right angles to c", "isotope": "63Cu", "quadrupole_coupling_size_MHz": 12.6, "highest_NQR_line_MHz": 6.32}, "Cu6": {"Vzz_1e21_V_per_m2": -2.54, "asymmetry": 0.0, "Vzz_axis": "at right angles to c", "isotope": "63Cu", "quadrupole_coupling_size_MHz": 13.5, "highest_NQR_line_MHz": 6.77}, "Zn": {"Vzz_1e21_V_per_m2": null}, "Al1": {"Vzz_1e21_V_per_m2": 0.02}, "Al2": {"Vzz_1e21_V_per_m2": null}}}, "structure": {"cell": {"a": 3.654, "c": 18.038}, "sites": [["Cu", "1a", 0, 0, 0], ["Cu", "2e", 0, 0.5, 0.5], ["Cu", "2g", 0, 0, 0.1993], ["Cu", "2g", 0, 0, 0.3997], ["Cu", "4i", 0, 0.5, 0.0996], ["Cu", "4i", 0, 0.5, 0.2995], ["Zn", "1c", 0.5, 0.5, 0], ["Al", "2h", 0.5, 0.5, 0.1992], ["Al", "2h", 0.5, 0.5, 0.3998]], "relaxed_in": "r²SCAN", "starting_structure": "a calculated one from the Alexandria database"}, "ground_state": {"method": "r²SCAN", "program": "dft", "energy_above_hull_meV_per_atom": 8, "magnetic_order": "none"}, "notes_on_the_results": {"notes": ["In 10²¹ V/m², Vzz comes out as +0.43 (asymmetry 0.00) at Zn and +0.05 (asymmetry 0.00) at Al2. That isn't given as a value, since it changes much with the k-points.", "At Cu1, a coarser mesh of k-points changes the gradient by 17%.", "At Cu2, a coarser mesh of k-points changes the gradient by 8%.", "At Cu4, a coarser mesh of k-points changes the gradient by 6%.", "At Cu6, a coarser mesh of k-points changes the gradient by 8%.", "By Löwdin's projections, Cu2's d orbitals hold 9.75 electrons, and dxy + dx²−y² − (dxz + dyz)/2 − dz² is −0.04, with z along the axis of Vzz; Cu3's d orbitals hold 9.75 electrons, and dxy + dx²−y² − (dxz + dyz)/2 − dz² is −0.04, with z along the axis of Vzz; Cu6's d orbitals hold 9.75 electrons, and dxy + dx²−y² − (dxz + dyz)/2 − dz² is −0.04, with z along the axis of Vzz. These counts move charge from anions to cations, so they compare only between sites with like neighbours, and to about 0.03 electron. A positive imbalance makes Vzz more positive, but uneven p orbitals, which aren't counted, often outweigh it.", "At Al1, a coarser mesh of k-points may change the gradient by up to a quarter, or by 0.04 × 10²¹ V/m² where it is small.", "At Al1 the asymmetry comes out as 0.00, and 27Al's coupling and highest NQR line as 0.054 and 0.016 MHz. Only Vzz is given as a value, and it shows only that the gradient is near zero, since in a metal so small a one may be mostly the k-mesh's noise."]}, "run_times": {"this_property": ["r²SCAN single point with electric field gradients, 2 runs (20 atoms): 12 s (392 k-points) and 31 s (864 k-points) on 16 vCPUs (AMD EPYC).", "r²SCAN single point (20 atoms, 900 k-points): 24 s on 16 vCPUs (AMD EPYC).", "Together these used 18 vCPU-minutes."]}}